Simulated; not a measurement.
{"formula": "Sr2CaPd7B2", "space_group": "R-3m", "property": "relaxed structure and formation energy", "method": {"name": "r²SCAN", "program": "dft", "known_error": "On alloys and other crystals with few anions or none in our tests, it missed measured formation enthalpies by 0.05 eV per atom and volumes by 1.5% on average. Its competing phases and elements may have used any of our builds. Put on one zero, their energies agreed within 0.13 meV per atom in nine of ten, but about one magnetic run in fifty ended in another state."}, "notes": ["A learned potential took the relaxation's first steps, and DFT finished it. No distortion of lower symmetry was looked for, except any that an order of spins or orbitals brings, so the crystal may be unstable against one.", "The hull is built from a list of measured and predicted phases of these elements, in the same method. Most of those were relaxed by a learned potential and then loosely by DFT, which in a few left the potential's cell as it was.", "In our tests the cohesive energies of 22 transition metals missed by 0.4 eV per atom on average, and a compound carries its elements' errors in proportion.", "The states at the Fermi level are averaged over about 0.1 eV.", "A label such as Pd1 counts that element's sites, in the structure's order.", "Our list of phases has no other structure of this formula, so none was compared."], "structure": {"cell": {"a": 5.555, "c": 23.255}, "sites": [["Sr", "6c", 0, 0, 0.1428], ["Ca", "3a", 0, 0, 0], ["Pd", "3b", 0, 0, 0.5], ["Pd", "18h", 0.1655, 0.8345, 0.3958], ["B", "6c", 0, 0, 0.3317]], "relaxed_in": "r²SCAN", "before_relaxation": {"source": "a calculated one from the Open Quantum Materials Database", "space_group": "R-3m", "cell": {"a": 5.602, "c": 23.423}, "sites": [["Sr", "6c", 0, 0, 0.1426], ["Ca", "3a", 0, 0, 0], ["Pd", "3b", 0, 0, 0.5], ["Pd", "18h", 0.1654, 0.8346, 0.3957], ["B", "6c", 0, 0, 0.3319]]}}, "values": {"formation_energy_eV_per_atom": -0.627, "energy_above_hull_meV_per_atom": 20, "cohesive_energy_eV_per_atom": 4.52, "band_gap_eV": 0.0, "states_at_fermi_level_per_eV_per_atom": 0.18, "unenhanced_sommerfeld_coefficient_mJ_per_K2_per_mol_of_atoms": 0.42, "density_g_per_cm3": 7.87, "volume_Å3_per_atom": 17.26, "magnetic_order": "none", "dimensions_of_bonding": 3, "is_polar": false, "nearest_neighbours_Å": {"Pd–B": 2.15, "Pd–Pd": 2.76, "Ca–Pd": 3.13, "Sr–Pd": 3.25}, "neighbours": {"Sr": "12 Pd (3 at 3.25, 6 at 3.35 and 3 at 3.39 Å), 1 Ca at 3.32 Å and 3 Sr at 3.39 Å", "Ca": "12 Pd at 3.13 Å, 6 B at 3.21 Å and 2 Sr at 3.32 Å", "Pd1": "6 Pd at 2.90 Å and 6 Sr at 3.25 Å [icosahedron]", "Pd2": "2 B at 2.15 and 2.18 Å (96° apart), 6 Pd (2 at 2.76, 2 at 2.80 and 2 at 2.90 Å), 2 Ca at 3.13 Å and 3 Sr (2 at 3.35 and 1 at 3.39 Å)", "B": "6 Pd (3 at 2.15 and 3 at 2.18 Å) and 3 Ca at 3.21 Å"}, "lowest_mixture_of_other_formulas": [{"formula": "SrPd2", "space_group": "Fd-3m", "share_of_atoms": 0.393, "formation_energy_eV_per_atom": -0.661, "structure_is_from": "the Materials Project"}, {"formula": "Ca2Pd6B", "space_group": "Fm-3m", "share_of_atoms": 0.375, "formation_energy_eV_per_atom": -0.699, "structure_is_from": "Alexandria"}, {"formula": "SrB6", "space_group": "Pm-3m", "share_of_atoms": 0.125, "formation_energy_eV_per_atom": -0.527, "structure_is_from": "the Materials Project"}, {"formula": "SrPd4B", "space_group": "Pnma", "share_of_atoms": 0.107, "formation_energy_eV_per_atom": -0.554, "structure_is_from": "the Materials Project"}], "energy_above_that_mixture_meV_per_atom": 20}, "notes_on_the_results": {"notes": ["The formation energy is relative to fcc Sr (ferromagnetic in r²SCAN, unlike the real metal; the moments lower that metal by about 8 meV per Sr atom), fcc Ca, fcc Pd (ferromagnetic in r²SCAN, unlike the real metal; the moments lower that metal by about 10 meV per Pd atom) and α-rhombohedral B.", "No lower state came from starting with parallel spins."]}, "run_times": {"relaxation_and_ground_state": ["The learned potential PET-MAD, first guess at the structure, which DFT may not use (12 atoms): 12 s on 4 vCPUs (AMD EPYC).", "r²SCAN single point, 5 runs (12 atoms): from 10 s (49 k-points, spin-polarised) to 19 s (500 k-points) on 4 vCPUs (AMD EPYC), summing to 73 s.", "r²SCAN relaxation (12 atoms, 196 k-points, 5 steps): 12 s on 16 vCPUs (AMD EPYC).", "r²SCAN single point with band energies (12 atoms, 196 k-points, bands at 150 k-points): 11 s on 16 vCPUs (AMD EPYC).", "Together these used 12 vCPU-minutes."]}}